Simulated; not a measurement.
{"formula": "Ti8C3N2", "space_group": "C2/m", "property": "Bader charges", "method": {"name": "r²SCAN, with Bader's analysis of the density", "program": "our DFT code", "known_error": "In our tests on over 100 crystals, our DFT code's and VASP's mean charges of an element differed by 0.01 e in the median, and by about 0.3 e at most, in perchlorates, where our DFT code's match a calculation with all the electrons."}, "notes": ["Sites are numbered by element in the order of the structure's list, and are given only where an element's atoms differ by 0.05 e or more.", "A Bader charge is not an oxidation state: in a salt it's usually smaller, and in an alloy it also counts how the atoms share the space.", "Our own script averages the atoms' charges, and gives any maximum of the density on a bond between two like atoms of a non-metal or metalloid to those atoms.", "Electrons between the atoms, as in an electride, count as an atom's unless the density has a maximum there."], "structure": {"cell": {"a": 10.485, "b": 6.056, "c": 5.248, "beta": 110.13}, "sites": [["Ti", "4i", 0.1207, 0, 0.742], ["Ti", "4i", 0.375, 0, 0.2726], ["Ti", "8j", 0.125, 0.241, 0.2652], ["C", "2a", 0, 0, 0], ["C", "4h", 0, 0.2522, 0.5], ["N", "4i", 0.2515, 0, 0.5077]], "relaxed_in": "r²SCAN", "starting_structure": "a calculated one from the Alexandria database"}, "values": {"mean_charges_e": {"Ti": 1.28, "C": -2.13, "N": -1.91}, "charges_of_unlike_sites_e": {"Ti1": 1.35, "Ti2": 1.05, "Ti3": 1.36, "C1": -2.22, "C2": -2.09}, "mean_basin_volumes_Å3": {"Ti": 11.6, "C": 13.3, "N": 11.8}}, "ground_state": {"method": "r²SCAN", "program": "our DFT code", "energy_above_hull_meV_per_atom": 17, "magnetic_order": "none"}, "run_times": {"this_property": ["Our DFT code, r²SCAN single point with Bader charges (13 atoms, 512 k-points): 13 s on 16 vCPUs (AMD EPYC)."]}}